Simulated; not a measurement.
{"property": "core-level binding energies and their shifts (XPS)", "surface": "bare AlN(10-10)", "species": "GaEt3 (triethylgallium), after a reaction on the surface. It is split into C4H10Ga (bonded to the surface's Al and N) and C2H5 (bonded to the surface's Al). Within the adsorbate 1 Ga–C bond opened.", "structure_from": "r²SCAN+rVV10 in our DFT code relaxed it, after a search with a learned potential. That search was for the whole adsorbate and met this product on the way, so other products may lie lower, and the barrier to it wasn't calculated. In that functional it lies at -3.14 eV from the clean slab and the free adsorbate.", "slab": "The slab was cut from the bulk crystal, with 4 bilayers and a bare, relaxed back. The lowest 2 are held. Here its cell has 48 Al, 48 N, Ga, 6 C and 15 H in all, on 0.93 nm², which makes 1.08 of the added species per nm².", "definition": "A binding energy is the energy that takes one electron out of that atom's core shell, with the other electrons relaxed and the nuclei held, as in the main line of an X-ray photoelectron spectrum (XPS). It counts from the clean face's vacuum level, with the substrate's own lines held where they are on the clean face, as spectra are aligned in practice. A measured spectrum counts from the sample's Fermi level, and so lies several eV lower, so it's the distances between the lines here, the substrate's included, that compare with one. A shift is this line less the other, so that a positive one is a higher binding energy. Its initial-state part is the change in the depth of the shell's Kohn–Sham level without a hole, and its final-state part is the rest, which is negative where the hole is better screened. Satellites, multiplets and vibrations are left out.", "method": "Plane-wave PAW DFT in VASP 6.6.1, in r²SCAN, HSE06 and PBEsol, all on that one structure, with a cutoff of 450 eV, real-space projectors, Gaussian smearing of 0.05 eV, the Γ point, and the Coulomb kernel cut off across the vacuum. The PAW files are Al_GW, N_GW, Ga_d, C and H. Each energy is the difference of two self-consistent total energies, with and without the hole (ΔSCF). The hole is spherical and has no spin, and the rest of the core is frozen. The runs have no spin. The electron leaves the slab. Our own classical correction turns the thin slab, with a hole in every cell, into a thick solid with one hole. It treats the hole as a charge in a layered dielectric (after Komsa and Pasquarello, Phys. Rev. Lett. 110, 095505, 2013), whose permittivity is the slab's own answer to a field in r²SCAN. With a hole the bands' fillings are held, with few or no empty bands, so VASP's warnings of too few bands and of their order are expected. The energy is minimised until a step gains under 3 meV, or for at most 16 steps (twice, if those still gain over 30), in PBEsol from the ground state's orbitals, and then in each other functional from the last one's. That aims at the state which grows out of the ground state, though where the hole pulls an empty level down, electrons can drift into it. Charges are Bader's, from critic2, and count the hole's own. They're only a rough guide to a shift, since a hole makes its atom's basin swell, and the border between two atoms of one element moves easily. So a species' gain of Bader electrons overstates what the hole draws from the slab, most of all where its atom is bonded to the surface. A bond here is a distance within about 0.4 Å of the sum of two covalent radii.", "scale": "The calculation gives only differences, so each functional is made to match one measured line of each element, which no shift depends on: Ga 2p3/2 at 1116.4 eV from the Fermi level in gallium (as given by the X-Ray Data Booklet), with HSE06 made to match r²SCAN on GaMe3 gas instead; C 1s at 290.84 eV in CH4 gas (as given by Wang and Chong, 2025); Al 2p3/2 at 72.7 eV from the Fermi level in aluminium (as given by Preobrajenski et al., 2021), with HSE06 made to match r²SCAN on AlCl3 gas instead; N 1s at 405.52 eV in NH3 gas (as given by Jana and Herbert, 2023). ", "known_errors": "Our lab check was on OH, water and small molecules on oxides, half of them on TiO₂. r²SCAN missed 14 measured shifts between two lines of one element in one sample by 0.30 eV on average, or 11% of their mean size (HSE06 by 0.31 eV and PBEsol by 0.29 eV), and by 1.1 at most, and had the right sign in 14 of the 14 of 0.2 eV or more. It missed 4 distances between lines of unlike elements by 0.34 eV on average, or 0.16% (HSE06 by 0.26 eV and PBEsol by 0.53 eV), and by 0.5 at most. That met our own marks. It had no case like this one, with such a species on this sort of substrate, so these values' errors may be larger. The scale of Ga and Al is set in a metallic crystal, and carries over to other materials less well. On such scales r²SCAN's binding energies of gases were off from measurements by -0.1 to +0.1 eV for Sn, -1.2 to -0.3 eV for Ti, -1.1 to -0.3 eV for Cr, +0.3 to +0.4 eV for Fe and +0.2 to +0.9 eV for Co (at most 0.3%), and no other element was tested. A distance between such a line and another element's has that error too, and shifts between like compounds should be surer. On the molecules by which we chose the PAW files, r²SCAN's shifts differed on average from those of all-electron PySCF, whose whole core relaxes, by 0.04 eV for Ga (2%; 4 molecules; 0.29 eV in the final-state part alone), 0.05 eV for C (1%; 10 molecules; 0.03 eV in the final-state part alone), 0.15 eV for Al (6%; 6 molecules; 0.09 eV in the final-state part alone) and 0.04 eV for N (1%; 8 molecules; 0.02 eV in the final-state part alone). In tests on a few insulators and semiconductors, a line moved by 0.03 eV on average and 0.16 at most with the holes twice as far apart, at the same coverage (21 holes, in PBEsol); by 0.03 eV on average and 0.10 at most with a thicker slab (9 holes, in PBEsol); by 0.01 eV on average and 0.08 at most with a finer k-mesh (15 holes, in PBEsol); by 0.03 eV on average and 0.13 at most with a cutoff of 600 eV and exact projectors (9 holes, in r²SCAN). Between our thin slabs of one compound, the distance of the substrate's own lines from each other varies by up to about 0.4 eV (0.7 in SrTiO₃). No shift of a surface species from a free molecule was checked against measurements, and such a one also has the error of the face's vacuum level. The lines are for this coverage, and include the field of the species in the other cells. In three PBEsol tests outside metals, a quarter of the coverage moved a line by 0.14 to 0.37 eV, or 14 to 27% of the species' change to the vacuum level. A line also depends on its structure: bonds 0.02 Å shorter moved one molecule's Hf 4f by 0.22 eV.", "substrate": {"about": "Its own lines are of a hole on one atom near the clean slab's middle, which is only 4 Å under its outermost atoms, moved by their initial-state shifts to the mean of that element's atoms there.", "binding_energy_eV": {"Al 2p3/2": {"r²SCAN": 77.53, "HSE06": 77.4, "PBEsol": 77.48}, "N 1s": {"r²SCAN": 401.11, "HSE06": 401.12, "PBEsol": 401.35}}, "electronic_permittivity_in_the_slab's_middle_in_r²SCAN": 4.3, "change_of_the_vacuum_level_from_the_clean_face's_in_r²SCAN_eV": -0.62}, "lines": [{"line": "Ga 2p3/2", "atom": "Ga1", "which_is": "Ga in C4H10Ga, bonded to 2 C, and to 2 N and Al of the surface", "atoms_like_it_with_itself": 1, "bond_lengths_ang": {"C": [1.99, 2.01], "surface N": [2.06, 2.1], "surface Al": [2.58]}, "height_over_the_clean_face's_outermost_heavy_atom_ang": 1.6, "binding_energy_eV": {"r²SCAN": 1122.09, "HSE06": 1122.08, "PBEsol": 1121.98}, "shifts": [{"from": "free GaEt3's Ga bonded to 3 C", "eV": {"r²SCAN": -0.67, "HSE06": -0.68, "PBEsol": -0.68}, "initial-state_part_in_r²SCAN_eV": 0.65, "final-state_part_in_r²SCAN_eV": -1.32}], "in_r²SCAN": {"bader_charge_without_and_with_the_hole_e": [1.34, 1.59], "species'_gain_of_bader_electrons_with_the_hole": 0.34, "correction_for_the_hole's_images_already_included_eV": 3.59}}, {"line": "C 1s", "atom": "C2", "which_is": "C in C2H5, bonded to 2 H and C, and to Al of the surface", "atoms_like_it_with_itself": 1, "bond_lengths_ang": {"H": [1.09, 1.1], "C": [1.53], "surface Al": [1.98]}, "height_over_the_clean_face's_outermost_heavy_atom_ang": 2.1, "binding_energy_eV": {"r²SCAN": 287.71, "HSE06": 287.71, "PBEsol": 287.88}, "shifts": [{"from": "free GaEt3's C bonded to 2 H, C and Ga", "eV": {"r²SCAN": -1.77, "HSE06": -1.81, "PBEsol": -1.73}, "initial-state_part_in_r²SCAN_eV": -0.79, "final-state_part_in_r²SCAN_eV": -0.98}], "in_r²SCAN": {"bader_charge_without_and_with_the_hole_e": [-0.55, -1.28], "species'_gain_of_bader_electrons_with_the_hole": 0.18, "correction_for_the_hole's_images_already_included_eV": 3.71}}, {"line": "C 1s", "atom": "C3", "which_is": "C in C4H10Ga, bonded to 2 H, C and Ga", "atoms_like_it_with_itself": 2, "bond_lengths_ang": {"H": [1.09, 1.09], "C": [1.53], "Ga": [2.01]}, "height_over_the_clean_face's_outermost_heavy_atom_ang": 2.6, "binding_energy_eV": {"r²SCAN": 289.35, "HSE06": 289.34, "PBEsol": 289.44}, "shifts": [{"from": "free GaEt3's C bonded to 2 H, C and Ga", "eV": {"r²SCAN": -0.14, "HSE06": -0.17, "PBEsol": -0.17}, "initial-state_part_in_r²SCAN_eV": 1.12, "final-state_part_in_r²SCAN_eV": -1.26}], "in_r²SCAN": {"bader_charge_without_and_with_the_hole_e": [-0.38, -1.19], "species'_gain_of_bader_electrons_with_the_hole": 0.21, "range_of_the_like_atoms'_initial-state_shifts_from_this_one_eV": [0.0, 0.07], "correction_for_the_hole's_images_already_included_eV": 3.75}}, {"line": "C 1s", "atom": "C4", "which_is": "C in C4H10Ga, bonded to 3 H and C", "atoms_like_it_with_itself": 2, "bond_lengths_ang": {"H": [1.09, 1.09, 1.11], "C": [1.53]}, "height_over_the_clean_face's_outermost_heavy_atom_ang": 2.4, "binding_energy_eV": {"r²SCAN": 290.39, "HSE06": 290.38, "PBEsol": 290.34}, "shifts": [{"from": "free GaEt3's C bonded to 3 H and C", "eV": {"r²SCAN": 0.07, "HSE06": 0.05, "PBEsol": 0.0}, "initial-state_part_in_r²SCAN_eV": 1.59, "final-state_part_in_r²SCAN_eV": -1.52}], "in_r²SCAN": {"bader_charge_without_and_with_the_hole_e": [-0.01, -1.11], "species'_gain_of_bader_electrons_with_the_hole": 0.18, "range_of_the_like_atoms'_initial-state_shifts_from_this_one_eV": [0.0, 0.13], "correction_for_the_hole's_images_already_included_eV": 3.71}}, {"line": "C 1s", "atom": "C5", "which_is": "C in C2H5, bonded to 3 H and C", "atoms_like_it_with_itself": 1, "bond_lengths_ang": {"H": [1.1, 1.1, 1.1], "C": [1.53]}, "height_over_the_clean_face's_outermost_heavy_atom_ang": 2.5, "binding_energy_eV": {"r²SCAN": 289.32, "HSE06": 289.29, "PBEsol": 289.33}, "shifts": [{"from": "free GaEt3's C bonded to 3 H and C", "eV": {"r²SCAN": -1.0, "HSE06": -1.04, "PBEsol": -1.01}, "initial-state_part_in_r²SCAN_eV": 0.42, "final-state_part_in_r²SCAN_eV": -1.42}], "in_r²SCAN": {"bader_charge_without_and_with_the_hole_e": [-0.06, -1.11], "species'_gain_of_bader_electrons_with_the_hole": 0.15, "correction_for_the_hole's_images_already_included_eV": 3.77}}, {"line": "Al 2p3/2", "atom": "Al6", "which_is": "surface Al bonded to 4 N, and to Ga of the species", "atoms_like_it_with_itself": 1, "bond_lengths_ang": {"N": [1.85, 1.88, 1.88, 1.89], "species Ga": [2.58]}, "height_over_the_clean_face's_outermost_heavy_atom_ang": -1.0, "binding_energy_eV": {"r²SCAN": 77.76, "HSE06": 77.64, "PBEsol": 77.68}, "shifts": [{"from": "the substrate's own line", "eV": {"r²SCAN": 0.23, "HSE06": 0.24, "PBEsol": 0.2}, "initial-state_part_in_r²SCAN_eV": 0.19, "final-state_part_in_r²SCAN_eV": 0.04}], "in_r²SCAN": {"bader_charge_without_and_with_the_hole_e": [2.4, 2.69], "correction_for_the_hole's_images_already_included_eV": 3.38}}, {"line": "N 1s", "atom": "N7", "which_is": "surface N bonded to 3 Al, and to Ga of the species", "atoms_like_it_with_itself": 2, "bond_lengths_ang": {"Al": [1.83, 1.88, 1.92], "species Ga": [2.06]}, "height_over_the_clean_face's_outermost_heavy_atom_ang": 0.1, "binding_energy_eV": {"r²SCAN": 401.31, "HSE06": 401.34, "PBEsol": 401.54}, "shifts": [{"from": "the substrate's own line", "eV": {"r²SCAN": 0.2, "HSE06": 0.22, "PBEsol": 0.19}, "initial-state_part_in_r²SCAN_eV": 0.26, "final-state_part_in_r²SCAN_eV": -0.06}], "in_r²SCAN": {"bader_charge_without_and_with_the_hole_e": [-2.23, -1.68], "range_of_the_like_atoms'_initial-state_shifts_from_this_one_eV": [0.0, 0.11], "correction_for_the_hole's_images_already_included_eV": 3.44}}, {"line": "Al 2p3/2", "atom": "Al8", "which_is": "surface Al bonded to 3 N, and to C of the species", "atoms_like_it_with_itself": 1, "bond_lengths_ang": {"N": [1.84, 1.95, 1.96], "species C": [1.98]}, "height_over_the_clean_face's_outermost_heavy_atom_ang": 0.2, "binding_energy_eV": {"r²SCAN": 76.91, "HSE06": 76.78, "PBEsol": 76.89}, "shifts": [{"from": "the substrate's own line", "eV": {"r²SCAN": -0.63, "HSE06": -0.62, "PBEsol": -0.59}, "initial-state_part_in_r²SCAN_eV": -0.73, "final-state_part_in_r²SCAN_eV": 0.1}], "in_r²SCAN": {"bader_charge_without_and_with_the_hole_e": [2.37, 2.56], "correction_for_the_hole's_images_already_included_eV": 3.46}}], "agreement_of_the_functionals": {"shifts_whose_sign_they_agree_on": 7, "shifts_whose_sign_they_disagree_on": 0, "other_shifts_within_0.1_eV_of_zero_in_one_or_more": 1, "their_mean_span": "0.04 eV, or 7% of the shifts' mean size"}, "clean_face's_top_atoms'_binding_energies_in_r²SCAN_eV": ["N bonded to 3 Al, 0.0 Å deep: 400.17", "Al bonded to 3 N, 0.2 Å deep: 78.31", "Al bonded to 4 N, 0.8 Å deep: 77.14", "N bonded to 4 Al, 0.8 Å deep: 401.69"], "structure": {"about": "In Å, with z along the outward normal. The atoms with lines are numbered, and the rest of the species and the slab's nearest atoms follow.", "cell_ang": [[10.556, 0.0, 0.0], [-4.685, 8.773, 0.0], [0.0, 0.0, 23.0]], "atoms": ["Ga1 0.00 0.00 0.00", "C2 5.27 0.03 0.49", "C3 0.56 -1.64 1.02", "C4 0.12 2.82 0.86", "C5 3.96 -0.63 0.94", "Al6 -0.21 0.51 -2.52", "N7 -1.19 -0.73 -1.51", "Al8 5.05 0.61 -1.39", "H 3.78 -1.57 0.39", "H 3.92 -0.91 2.01", "H 3.10 0.04 0.78", "H 6.09 -0.67 0.64", "H 5.46 0.91 1.12", "C -0.78 1.58 0.92", "H -0.42 3.77 0.90", "H 0.86 2.82 1.66", "H 0.79 2.80 -0.03", "H -1.00 1.33 1.96", "H -1.76 1.80 0.48", "C -0.23 -2.89 0.66", "H -1.30 -2.69 0.47", "H 0.23 -3.50 -0.16", "H -0.22 -3.66 1.44", "H 1.63 -1.86 0.97", "H 0.38 -1.38 2.06", "Al -0.43 -2.38 -1.70", "N 4.15 2.20 -1.57", "N 0.08 -0.02 -4.26", "N -1.08 2.18 -2.43", "N 1.36 0.62 -1.48", "Al -2.93 -0.95 -2.29", "N 6.74 0.71 -2.38", "N 4.01 -0.71 -2.39", "Al 10.47 3.58 -1.73", "N 6.92 3.65 -1.59", "Al 7.74 2.10 -1.78", "N 12.17 3.59 -2.41", "Al 2.33 -0.90 -1.74", "N -3.97 -2.27 -1.58", "N 1.25 -2.22 -2.42", "N -1.47 -3.68 -2.44", "N 9.65 5.13 -1.58", "Al 5.26 3.39 -2.35", "Al 8.03 4.88 -2.37", "Al 2.54 1.93 -2.31", "Al -1.59 -0.22 -5.10", "Al 1.18 1.25 -5.10", "Al 0.98 -1.69 -4.26", "Al 10.77 6.38 -2.32"]}, "run_times": ["the ground state of a slab in VASP, in PBEsol and then r²SCAN and then HSE06, with its answer to a field (118 atoms): 584 s on 16 vCPUs (Intel Xeon).", "a core hole of a slab in VASP, in PBEsol and then r²SCAN and then HSE06, 8 runs (118 atoms): 301 to 454 s each on 16 vCPUs (AMD EPYC)."]}